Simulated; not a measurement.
{"formula": "Ba2Au4AlSi3", "space_group": "P-4m2", "property": "optical response and colour of a metal", "method": {"name": "r²SCAN", "program": "dft", "known_error": "In our tests on 21 metals, its reflectance near 633 nm missed the measured one by 4 percentage points in the median, but by 19 to 28 in copper, TiN and AuAl₂, and in an earlier test by 38 in VN."}, "notes": ["The spectrum is that of independent particles, without local fields or spin–orbit coupling. The free electrons' damping isn't calculated, but taken as 0.1 eV. The transitions between bands are smeared by 0.1 eV, and their lifetimes, which would smooth peaks and dips, are left out.", "A reflectance is a flat surface's at normal incidence, and the colour is that of its mirror reflection in daylight. They and ε are means over polarisations. The film is free-standing and has that mean ε, and the sunlight is AM1.5G. The sphere is far smaller than the wavelength, and a value for a range is a mean over photon energy.", "r²SCAN puts the filled d bands of Au too high, so any transitions from them begin too low, in a true metal by some tenths of an eV.", "The lowest plasmon is taken as the first energy at which ε₁ rises through zero with an ε₂ under 2, or under 5 if that zero is sharp. The strongest peak of energy loss can lie far higher. Over 8 eV ε₁ often grazes zero, so the plasmon can be many eV wide, and another zero could have counted. Its energy hasn't been tested against measurement."], "structure": {"cell": {"a": 4.504, "c": 10.599}, "sites": [["Ba", "2g", 0, 0.5, 0.2467], ["Au", "1a", 0, 0, 0], ["Au", "1b", 0.5, 0.5, 0], ["Au", "2g", 0, 0.5, 0.6237], ["Al", "1c", 0.5, 0.5, 0.5], ["Si", "1d", 0, 0, 0.5], ["Si", "2g", 0, 0.5, 0.8739]], "relaxed_in": "r²SCAN", "starting_structure": "a calculated one from the Alexandria database"}, "values": {"unscreened_plasma_energy_of_free_electrons_eV": 4.89, "least_unscreened_plasma_energy_over_polarisations_eV": 4.31, "polarisation_of_plasmon_and_onset": "across c", "lowest_plasmon_eV": 12.16, "interband_onset_eV": null, "reflectance_percent": {"450 nm": 48, "550 nm": 48, "633 nm": 54, "650 nm": 54}, "permittivity_at_633_nm": {"ε1": -2.9, "ε2": 16}, "interband_ε2": {"0.5 eV": 45, "0.75 eV": 33, "1 eV": 19, "1.25 eV": 17, "1.5 eV": 16, "2 eV": 15, "3 eV": 9.9, "5 eV": 6.2}, "plasmonic_quality_−ε1/ε2_at_633_nm": 0.18, "colour_CIELAB": {"L*": 76, "a*": 2, "b*": 1, "C*": 2}, "sunlight_absorbed_by_an_opaque_piece_percent": 42, "daylight_through_a_10_nm_film_percent": 30, "width_of_hyperbolic_range_eV": 0.0, "absorption_of_a_small_sphere_in_water_um2_per_um3": {"400 to 700 nm": 20, "700 to 1350 nm": 7.5}, "mean_interband_ε2_from_800_to_2500_nm": 24}, "ground_state": {"method": "r²SCAN", "program": "dft", "energy_above_hull_meV_per_atom": 66, "magnetic_order": "none"}, "notes_on_the_results": {"notes": ["The free electrons' plasma energy is 4.89 eV (5.2 across c and 4.3 along c). The plasmon is given for light polarised across c, where the crystal conducts best. That polarisation's ε₁ first rises through zero at 1.64 eV, but with an ε₂ of 19 that is too damped to count as a plasmon. The lowest zero that is sharp, or has little loss, is the plasmon at 12.16 eV.", "For light polarised across c, the ε₂ of the transitions between bands is already over 1 at 0.3 eV, the lowest energy that is looked at, so no onset is given. A clear window, in which it stays under 1 just above the plasmon, is looked for only where the plasmon lies under 5 eV.", "At 633 nm, depending on the polarisation, it reflects 55% across c and 52% along c, a contrast of 4 points by the unrounded values.", "The absorption of a small sphere of it in water has no strong, clear peak between 0.5 and 5 eV, but rises to 60 μm² per μm³ by 5 eV. The sphere's plasmon needs ε₁ near −3.5 and a small ε₂.", "From 2.48 eV to 4.62 eV, ε₁ is negative for one polarisation and positive for another, and that is the widest of several such stretches. But to count as hyperbolic it has to be larger in size than ε₂ in both, and no such range is 0.05 eV wide. Within that stretch it comes nearest at 2.76 eV, where ε is −4.6 + 13i across c and 2.3 + 8.3i along c."]}, "run_times": {"this_property": ["r²SCAN single point with independent-particle optics (10 atoms, 294 k-points, 147-point k-mesh for the optics, 130 bands, k·p interpolation between the k-points): 88 s on 4 vCPUs (AMD EPYC)."]}}